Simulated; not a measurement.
{"formula": "LiGaSi2O6", "space_group": "C2/c", "property": "infrared spectrum", "method": {"name": "r²SCAN, from the harmonic vibrations at Γ and the Born charges", "program": "dft", "known_error": "In our tests of r²SCAN on 200 measured infrared and Raman lines of 41 crystals, half of the frequencies were within 1.6% and nine in ten within 7%, soft ones worst, but no intensity was compared with a measurement."}, "notes": ["By symmetry, the optical modes are 14Ag + 16Bg, seen in Raman spectra alone; and 13Au + 14Bu, seen in infrared spectra alone.", "Only a few kinds of bond are examined in naming a mode's motion, so it may also stretch others.", "The lines are at their harmonic, transverse frequencies. Stability away from Γ wasn't calculated. Intensities are areas, averaged over directions and for a mole of the formula as it's written. A relative one has the largest as 100, and is null where symmetry forbids the line. Brackets give the direction of the field that is absorbed. Only the main shares of the kinetic energy are given.", "The remaining notes are on the crystal's structure and ground state.", "The gap in r²SCAN is typically 20 to 30% too narrow, by our tests."], "structure": {"cell": {"a": 9.563, "b": 8.594, "c": 5.274, "beta": 110.34}, "sites": [["Li", "4e", 0, 0.243, 0.25], ["Ga", "4e", 0, 0.5987, 0.25], ["Si", "8f", 0.2026, 0.0912, 0.7383], ["O", "8f", 0.114, 0.4159, 0.1444], ["O", "8f", 0.133, 0.2616, 0.6707], ["O", "8f", 0.1432, -0.0034, 0.4537]], "relaxed_in": "r²SCAN", "starting_structure": "a measured one from the Crystallography Open Database"}, "values": {"infrared_active_lines": 27, "strongest_line_cm-1": 858, "its_intensity_km_per_mol": 1301, "total_intensity_km_per_mol": 7514, "highest_polar_longitudinal_frequency_cm-1": 1194, "lines": [{"frequency_cm-1": 82, "symmetry": "Ag", "relative_intensity": null, "raman_active": true, "kinetic_energy": "O 88%"}, {"frequency_cm-1": 86, "symmetry": "Bu (⊥ b)", "relative_intensity": 0, "raman_active": false, "kinetic_energy": "O 82%"}, {"frequency_cm-1": 145, "symmetry": "Bg", "relative_intensity": null, "raman_active": true, "kinetic_energy": "O 54%, Si 29%, Ga 17%"}, {"frequency_cm-1": 168, "symmetry": "Bg", "relative_intensity": null, "raman_active": true, "kinetic_energy": "Ga 61%, O 34%"}, {"frequency_cm-1": 171, "symmetry": "Au (∥ b)", "relative_intensity": 14, "raman_active": false, "kinetic_energy": "O 58%, Ga 26%"}, {"frequency_cm-1": 178, "symmetry": "Ag", "relative_intensity": null, "raman_active": true, "kinetic_energy": "Ga 40%, O 29%, Si 28%"}, {"frequency_cm-1": 193, "symmetry": "Ag", "relative_intensity": null, "raman_active": true, "kinetic_energy": "Ga 37%, O 36%, Si 26%"}, {"frequency_cm-1": 218, "symmetry": "Bg", "relative_intensity": null, "raman_active": true, "kinetic_energy": "Ga 60%, O 25%"}, {"frequency_cm-1": 220, "symmetry": "Bu (⊥ b)", "relative_intensity": 6, "raman_active": false, "kinetic_energy": "O 42%, Ga 28%, Li 22%"}, {"frequency_cm-1": 236, "symmetry": "Bu (⊥ b)", "relative_intensity": 14, "raman_active": false, "kinetic_energy": "Ga 46%, O 32%"}, {"frequency_cm-1": 245, "symmetry": "Ag", "relative_intensity": null, "raman_active": true, "kinetic_energy": "O 57%, Si 26%"}, {"frequency_cm-1": 247, "symmetry": "Bg", "relative_intensity": null, "raman_active": true, "kinetic_energy": "Li 66%, O 22%"}, {"frequency_cm-1": 259, "symmetry": "Bg", "relative_intensity": null, "raman_active": true, "kinetic_energy": "O 68%, Li 17%"}, {"frequency_cm-1": 260, "symmetry": "Au (∥ b)", "relative_intensity": 5, "raman_active": false, "kinetic_energy": "O 71%, Ga 22%"}, {"frequency_cm-1": 274, "symmetry": "Bu (⊥ b)", "relative_intensity": 33, "raman_active": false, "kinetic_energy": "Li 41%, O 31%, Ga 19%"}, {"frequency_cm-1": 289, "symmetry": "Au (∥ b)", "relative_intensity": 10, "raman_active": false, "kinetic_energy": "Li 69%, O 18%"}, {"frequency_cm-1": 296, "symmetry": "Bg", "relative_intensity": null, "raman_active": true, "kinetic_energy": "O 40%, Li 26%, Ga 18%"}, {"frequency_cm-1": 298, "symmetry": "Bu (⊥ b)", "relative_intensity": 2, "raman_active": false, "kinetic_energy": "O 64%, Li 30%"}, {"frequency_cm-1": 302, "symmetry": "Ag", "relative_intensity": null, "raman_active": true, "kinetic_energy": "Li 63%, O 31%"}, {"frequency_cm-1": 324, "symmetry": "Au (∥ b)", "relative_intensity": 0, "raman_active": false, "kinetic_energy": "O 78%"}, {"frequency_cm-1": 326, "symmetry": "Bg", "relative_intensity": null, "raman_active": true, "kinetic_energy": "O 57%, Li 31%"}, {"frequency_cm-1": 336, "symmetry": "Ag", "relative_intensity": null, "raman_active": true, "kinetic_energy": "O 75%, Li 16%"}, {"frequency_cm-1": 353, "symmetry": "Bu (⊥ b)", "relative_intensity": 21, "raman_active": false, "kinetic_energy": "Li 75%, O 18%"}, {"frequency_cm-1": 362, "symmetry": "Bg", "relative_intensity": null, "raman_active": true, "kinetic_energy": "O 79%"}, {"frequency_cm-1": 365, "symmetry": "Ag", "relative_intensity": null, "raman_active": true, "kinetic_energy": "O 84%, Si 16%"}, {"frequency_cm-1": 381, "symmetry": "Bu (⊥ b)", "relative_intensity": 7, "raman_active": false, "kinetic_energy": "O 73%"}, {"frequency_cm-1": 387, "symmetry": "Bg", "relative_intensity": null, "raman_active": true, "kinetic_energy": "O 73%, Li 22%"}, {"frequency_cm-1": 392, "symmetry": "Au (∥ b)", "relative_intensity": 17, "raman_active": false, "kinetic_energy": "O 88%"}, {"frequency_cm-1": 404, "symmetry": "Bu (⊥ b)", "relative_intensity": 3, "raman_active": false, "kinetic_energy": "O 82%"}, {"frequency_cm-1": 406, "symmetry": "Ag", "relative_intensity": null, "raman_active": true, "kinetic_energy": "O 88%"}, {"frequency_cm-1": 407, "symmetry": "Au (∥ b)", "relative_intensity": 2, "raman_active": false, "kinetic_energy": "O 63%, Si 22%"}, {"frequency_cm-1": 447, "symmetry": "Bu (⊥ b)", "relative_intensity": 65, "raman_active": false, "kinetic_energy": "O 78%, Si 18%"}, {"frequency_cm-1": 454, "symmetry": "Au (∥ b)", "relative_intensity": 10, "raman_active": false, "kinetic_energy": "O 75%, Si 24%"}, {"frequency_cm-1": 471, "symmetry": "Bg", "relative_intensity": null, "raman_active": true, "kinetic_energy": "O 43%, Si 33%"}, {"frequency_cm-1": 493, "symmetry": "Au (∥ b)", "relative_intensity": 14, "raman_active": false, "kinetic_energy": "O 65%, Si 33%"}, {"frequency_cm-1": 505, "symmetry": "Ag", "relative_intensity": null, "raman_active": true, "kinetic_energy": "O 82%, Si 18%"}, {"frequency_cm-1": 535, "symmetry": "Bg", "relative_intensity": null, "raman_active": true, "kinetic_energy": "O 93%"}, {"frequency_cm-1": 546, "symmetry": "Bu (⊥ b)", "relative_intensity": 5, "raman_active": false, "kinetic_energy": "O 56%, Si 29%"}, {"frequency_cm-1": 549, "symmetry": "Ag", "relative_intensity": null, "raman_active": true, "kinetic_energy": "O 57%, Si 36%"}, {"frequency_cm-1": 556, "symmetry": "Au (∥ b)", "relative_intensity": 7, "raman_active": false, "kinetic_energy": "O 95%"}, {"frequency_cm-1": 573, "symmetry": "Bg", "relative_intensity": null, "raman_active": true, "kinetic_energy": "O 65%, Si 24%"}, {"frequency_cm-1": 643, "symmetry": "Bu (⊥ b)", "relative_intensity": 11, "raman_active": false, "kinetic_energy": "O 54%, Si 42%"}, {"frequency_cm-1": 689, "symmetry": "Ag", "relative_intensity": null, "raman_active": true, "kinetic_energy": "O 65%, Si 33%"}, {"frequency_cm-1": 786, "symmetry": "Au (∥ b)", "relative_intensity": 0, "raman_active": false, "kinetic_energy": "Si 85%", "motion": "stretches Si–O"}, {"frequency_cm-1": 789, "symmetry": "Bg", "relative_intensity": null, "raman_active": true, "kinetic_energy": "Si 84%, O 16%", "motion": "stretches Si–O"}, {"frequency_cm-1": 831, "symmetry": "Au (∥ b)", "relative_intensity": 6, "raman_active": false, "kinetic_energy": "O 76%, Si 23%", "motion": "stretches Si–O"}, {"frequency_cm-1": 858, "symmetry": "Bu (⊥ b)", "relative_intensity": 100, "raman_active": false, "kinetic_energy": "O 61%, Si 39%", "motion": "stretches Si–O"}, {"frequency_cm-1": 859, "symmetry": "Bg", "relative_intensity": null, "raman_active": true, "kinetic_energy": "O 80%, Si 19%", "motion": "stretches Si–O"}, {"frequency_cm-1": 948, "symmetry": "Ag", "relative_intensity": null, "raman_active": true, "kinetic_energy": "O 61%, Si 39%", "motion": "stretches Si–O"}, {"frequency_cm-1": 1018, "symmetry": "Bg", "relative_intensity": null, "raman_active": true, "kinetic_energy": "O 66%, Si 33%", "motion": "stretches Si–O"}, {"frequency_cm-1": 1030, "symmetry": "Bu (⊥ b)", "relative_intensity": 63, "raman_active": false, "kinetic_energy": "O 71%, Si 29%", "motion": "stretches Si–O"}, {"frequency_cm-1": 1032, "symmetry": "Ag", "relative_intensity": null, "raman_active": true, "kinetic_energy": "O 73%, Si 27%", "motion": "stretches Si–O"}, {"frequency_cm-1": 1034, "symmetry": "Au (∥ b)", "relative_intensity": 66, "raman_active": false, "kinetic_energy": "O 70%, Si 30%", "motion": "stretches Si–O"}, {"frequency_cm-1": 1053, "symmetry": "Bu (⊥ b)", "relative_intensity": 56, "raman_active": false, "kinetic_energy": "O 71%, Si 28%", "motion": "stretches Si–O"}, {"frequency_cm-1": 1057, "symmetry": "Ag", "relative_intensity": null, "raman_active": true, "kinetic_energy": "O 74%, Si 26%", "motion": "stretches Si–O"}, {"frequency_cm-1": 1104, "symmetry": "Au (∥ b)", "relative_intensity": 40, "raman_active": false, "kinetic_energy": "O 87%", "motion": "stretches Si–O"}, {"frequency_cm-1": 1113, "symmetry": "Bg", "relative_intensity": null, "raman_active": true, "kinetic_energy": "O 85%", "motion": "stretches Si–O"}]}, "ground_state": {"method": "r²SCAN", "program": "dft", "energy_above_hull_meV_per_atom": 13, "magnetic_order": "none"}, "notes_on_the_results": {"notes": ["The Born charges, as means over directions and each element's atoms, are 1.13 for Li, 3.28 for Ga, 3.35 for Si and −1.85 for O. A line's dipole needn't follow from the mean Born charges, since their principal values run from −2.83 to −1.20 for O."]}, "run_times": {"this_property": ["r²SCAN DFPT Γ-point phonons, permittivity and Born charges with their ground state (20 atoms, 48 k-points, further k-points of its own for the field's response): 27 s on 16 vCPUs (AMD EPYC)."]}}